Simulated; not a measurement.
{"formula": "Mg2HfPd3", "space_group": "P4/mmm", "property": "electric field gradients and quadrupole couplings", "method": {"name": "r²SCAN", "program": "our DFT code", "known_error": "In our tests on 74 crystals, 83 quadrupole couplings of various elements lay typically 10% from the measured ones, and within 25% four times in five, though small ones can be far off."}, "notes": ["The gradients are for atoms at rest. Vzz is the tensor's principal value of largest size. A coupling is the size of eQVzz/h, for the isotope's tabulated quadrupole moment Q (Stone, IAEA, INDC(NDS)-0833, 2021). A site's number counts its element's sites in the structure's order.", "Spin–orbit coupling is left out, which can move the gradients at and beside Hf. In our tests it moved some heavy elements' by next to nothing, and Bi's in Bi₂Se₃ by over half."], "caution": "Some of these results are doubtful; see the notes after them.", "values": {"sites": {"Mg": {"Vzz_1e21_V_per_m2": -0.15, "asymmetry": 0.0, "Vzz_axis": "along c (towards a neighbouring Mg)", "isotope": "25Mg", "quadrupole_coupling_size_MHz": 0.726, "highest_NQR_line_MHz": 0.218}, "Hf": {"Vzz_1e21_V_per_m2": 2.58, "asymmetry": 0.0, "isotope": "177Hf", "quadrupole_coupling_size_MHz": 211, "highest_NQR_line_MHz": 45.1}, "Pd1": {"Vzz_1e21_V_per_m2": -0.3, "asymmetry": 0.0, "isotope": "105Pd", "quadrupole_coupling_size_MHz": 4.8, "highest_NQR_line_MHz": 1.44}, "Pd2": {"Vzz_1e21_V_per_m2": -2.21, "asymmetry": 0.0, "isotope": "105Pd", "quadrupole_coupling_size_MHz": 35.3, "highest_NQR_line_MHz": 10.6}}}, "structure": {"cell": {"a": 3.251, "c": 9.553}, "sites": [["Mg", "2g", 0, 0, 0.3408], ["Hf", "1a", 0, 0, 0], ["Pd", "1d", 0.5, 0.5, 0.5], ["Pd", "2h", 0.5, 0.5, 0.1663]], "relaxed_in": "r²SCAN", "starting_structure": "a calculated one from the Alexandria database"}, "ground_state": {"method": "r²SCAN", "program": "our DFT code", "energy_above_hull_meV_per_atom": 18, "magnetic_order": "none"}, "notes_on_the_results": {"notes": ["The gradient at Pd1 and Pd2 is what is left of large parts that cancel. In our repeats of gradients over 0.3 × 10²¹ V/m² that passed our other checks, our DFT code's and VASP's sizes differed by over a quarter at 3 of 36 sites of Pd and 12 of 55 of Pt.", "At Hf, Pd1 and Pd2, a coarser mesh of k-points may change the gradient by up to a quarter, or by 0.04 × 10²¹ V/m² where it is small.", "The remaining notes are on the crystal's structure and ground state.", "The crystal lies 18 meV per atom above another structure of this formula, one built by analogy with a form of Mg₂Pd₃Zn, in space group Cmmm."]}, "run_times": {"this_property": ["Our DFT code, r²SCAN single point with electric field gradients (6 atoms, 3,888 k-points): 15 s on 16 vCPUs (AMD EPYC).", "Our DFT code, r²SCAN single point with electric field gradients (6 atoms, 1,960 k-points): 25 s on 4 vCPUs (AMD EPYC).", "Together these used 5.7 vCPU-minutes."]}}